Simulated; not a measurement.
{"series": "Wet etching of In(OH)₂(H₂O)–PH₂, with 3 further water molecules", "what_changes": "the etchant", "about": "These values are gathered from the members' own records, and the series may have further members that aren't given here. A pair of members is compared in the methods that have both. The methods disagree on it if two put it in opposite orders, each by more than any stated margin, and it's otherwise too close to tell if one is within that margin. Signs are counted likewise. A percentage is null where the mean size is within the margin. Agreement between methods doesn't show that they're right.", "quantities": [{"quantity": "the free-energy barrier at 25 °C, in kJ/mol, as the largest rise from the separate reactants, their complex or an intermediate", "methods_and_checks": ["Each cluster is a free molecule, whose name gives the bond that breaks after a dash, or as atoms 1 and 2 of its SMILES, and one step's rate isn't a film's etch rate. The functionals' values are def2-TZVPD single points by PySCF 2.15.1, in SMD water unless another continuum is named, on B3LYP-D4's structures, which a learned potential proposed, and with B3LYP-D4's vibrations. Any CCSD(T) is Psi4 1.11's DLPNO, with MP2's correction to the basis limit and ωB97M-V's solvation. The separate reactants are the cluster alone, and the etchant with its waters, each at 1 mol/L but for water, which is pure. Every method's barrier is along the path whose top is the lowest found by ωB97M-V, though it may start from a minimum beside that path, and every method's highest free energy is on that same path, which needn't be the lowest by the other methods. These calculations missed their check against measurements. ωB97M-V's barriers are 13 kJ/mol (17%) off on average for molecules in water, and order 49 of 53 clearly different pairs rightly, but its differences are about as far off as the measured ones are large. Against films' etch rates it's 27 kJ/mol (30%) off for Si, Ge and their compounds, and 44 (54%) too low for metals' oxides. It orders only 24 of 35 clear pairs of films rightly, and wrongly makes nitride faster than silica in dilute HF, and Ge slower than Si in H₂O₂.", "A metal starts with at most four neighbours here, fewer than it has in many solids, and so may react far more easily than its film. Its levels include its uptake of water, which is taken to be fast, so they aren't like for like with a nonmetal's. It can take up only the case's own few waters, which it shares with any second metal, so it may still have too few.", {"for": ["OH⁻", "H₃O⁺ (hydrolysis)", "water, helped by NH₃"], "about": "Water's own path also runs in such a bath, so a barrier above water's doesn't mean that this etchant slows the step."}, {"for": ["H₂SO₄", "HCl", "HBr", "H₂O₂ with H₃O⁺, as an oxidant"], "about": "The etchant's parts start together, and the cost of bringing them together from a dilute bath is left out."}, {"for": ["H₂O₂, as an oxidant", "HO₂⁻, as an oxidant", "H₂O₂ with H₃O⁺, as an oxidant"], "about": "In our oxidations by peroxides, ωB97M-V is on average 14 kJ/mol (about 12% of the barrier) above CCSD(T) at 100 highest saddles whose O–O is over 1.7 Å, by up to 49, but on average level with it at 292 shorter ones. So a barrier with a long O–O is probably too high, and its choice between two mechanisms with unlike O–O lengths is unreliable."}, {"for": ["H₂O₂, as an oxidant", "HO₂⁻, as an oxidant", "H₂O₂ with H₃O⁺, as an oxidant", "Cl₂, as an oxidant", "Br₂, as an oxidant"], "about": "The products' complex is the lowest oxidised form that was found, which may lie further steps beyond the last saddle."}], "members": [{"member": "water", "note": "Hydrolysis.", "ωB97M-V": 96.8, "PBE0-D3(BJ)": 78.0, "r²SCAN-D4": 80.9, "LC-ωPBE-D3(BJ)": 78.1, "CCSD(T)": 94.2, "ωB97M-V in C-PCM": 104.6}, {"member": "OH⁻", "note": "Hydrolysis.", "ωB97M-V": 103.9, "PBE0-D3(BJ)": 111.6, "r²SCAN-D4": 100.2, "LC-ωPBE-D3(BJ)": 108.4, "CCSD(T)": 108.5, "ωB97M-V in C-PCM": 108.3}, {"member": "H₃O⁺ (hydrolysis)", "note": "Hydrolysis.", "ωB97M-V": 90.9, "PBE0-D3(BJ)": 76.5, "r²SCAN-D4": 74.7, "LC-ωPBE-D3(BJ)": 69.1, "CCSD(T)": 90.6, "ωB97M-V in C-PCM": 89.5}, {"member": "HF", "note": "Binding first.", "ωB97M-V": 82.2, "PBE0-D3(BJ)": 80.1, "r²SCAN-D4": 72.8, "LC-ωPBE-D3(BJ)": 65.4, "CCSD(T)": 85.3, "ωB97M-V in C-PCM": 92.6}, {"member": "HF₂⁻", "note": "Binding first.", "ωB97M-V": 79.3, "PBE0-D3(BJ)": 71.1, "r²SCAN-D4": 69.7, "LC-ωPBE-D3(BJ)": 62.5, "ωB97M-V in C-PCM": 89.6}, {"member": "H₂SO₄", "note": "Binding first. Its zero leaves out the coming together of HSO₄⁻ and H₃O⁺ from a dilute bath, whose free energy is +21 kJ/mol by ωB97M-V at 1 mol/L, from three waters round each.", "ωB97M-V": 87.7, "PBE0-D3(BJ)": 72.8, "r²SCAN-D4": 75.4, "LC-ωPBE-D3(BJ)": 69.1, "ωB97M-V in C-PCM": 97.5}, {"member": "HCl", "note": "Binding first. Its zero leaves out the coming together of Cl⁻ and H₃O⁺ from a dilute bath, whose free energy is +22 kJ/mol by ωB97M-V at 1 mol/L, from three waters round each.", "ωB97M-V": 94.0, "PBE0-D3(BJ)": 82.8, "r²SCAN-D4": 77.6, "LC-ωPBE-D3(BJ)": 79.7, "CCSD(T)": 94.7, "ωB97M-V in C-PCM": 97.0}, {"member": "HBr", "note": "Binding first. Its zero leaves out the coming together of Br⁻ and H₃O⁺ from a dilute bath, whose free energy is +25 kJ/mol by ωB97M-V at 1 mol/L, from three waters round each.", "ωB97M-V": 95.6, "PBE0-D3(BJ)": 76.6, "r²SCAN-D4": 76.7, "LC-ωPBE-D3(BJ)": 78.3, "CCSD(T)": 93.7, "ωB97M-V in C-PCM": 103.0}, {"member": "water, helped by NH₃", "note": "Hydrolysis.", "ωB97M-V": 101.7, "PBE0-D3(BJ)": 96.0, "r²SCAN-D4": 90.4, "LC-ωPBE-D3(BJ)": 85.5, "ωB97M-V in C-PCM": 110.6}, {"member": "acetic acid", "note": "Binding first.", "ωB97M-V": 98.1, "PBE0-D3(BJ)": 93.2, "r²SCAN-D4": 80.5, "LC-ωPBE-D3(BJ)": 86.3, "ωB97M-V in C-PCM": 95.7}, {"member": "H₂O₂, as an oxidant", "note": "Oxidation in several steps. Its record lists a doubt.", "ωB97M-V": 124.4, "PBE0-D3(BJ)": 105.7, "r²SCAN-D4": 78.5, "LC-ωPBE-D3(BJ)": 141.3, "CCSD(T)": 97.3, "ωB97M-V in C-PCM": 130.6}, {"member": "HO₂⁻, as an oxidant", "note": "Oxidation in several steps. Its record lists a doubt.", "ωB97M-V": 115.3, "PBE0-D3(BJ)": 94.3, "r²SCAN-D4": 64.4, "LC-ωPBE-D3(BJ)": 131.5, "ωB97M-V in C-PCM": 120.0}, {"member": "H₂O₂ with H₃O⁺, as an oxidant", "note": "Oxidation in several steps. Its zero leaves out the coming together of H₂O₂ and H₃O⁺ from a dilute bath, whose free energy is +17 kJ/mol by ωB97M-V at 1 mol/L, from three waters round each.", "ωB97M-V": 109.8, "PBE0-D3(BJ)": 96.6, "r²SCAN-D4": 60.4, "LC-ωPBE-D3(BJ)": 126.1, "ωB97M-V in C-PCM": 105.9}, {"member": "Cl₂, as an oxidant", "note": "Oxidation in several steps. Its record lists a doubt.", "ωB97M-V": 3.7, "PBE0-D3(BJ)": 7.7, "r²SCAN-D4": 10.6, "LC-ωPBE-D3(BJ)": 8.1, "ωB97M-V in C-PCM": 8.6}, {"member": "Br₂, as an oxidant", "note": "Oxidation in several steps. Its record lists a doubt.", "ωB97M-V": 10.2, "PBE0-D3(BJ)": 13.9, "r²SCAN-D4": 16.2, "LC-ωPBE-D3(BJ)": 10.6, "ωB97M-V in C-PCM": 13.4}], "agreement": {"margin": 4.0, "all methods": {"on_each_member's_sign": {"agree": 14, "disagree": 0, "too_close_to_tell": 1}, "on_each_pair's_order": {"agree": 50, "disagree": 27, "too_close_to_tell": 28}}, "PBE0-D3(BJ) against ωB97M-V": {"on_each_member's_sign": {"agree": 14, "disagree": 0, "too_close_to_tell": 1}, "on_each_pair's_order": {"agree": 78, "disagree": 4, "too_close_to_tell": 23}, "mean_difference": -9.11, "mean_absolute_difference_as_percent_of_the_mean_size": 12.9, "mean_absolute_difference_in_changes_between_members_as_percent_of_their_mean_size": 32.1}, "r²SCAN-D4 against ωB97M-V": {"on_each_member's_sign": {"agree": 14, "disagree": 0, "too_close_to_tell": 1}, "on_each_pair's_order": {"agree": 59, "disagree": 22, "too_close_to_tell": 24}, "mean_difference": -17.6, "mean_absolute_difference_as_percent_of_the_mean_size": 22.4, "mean_absolute_difference_in_changes_between_members_as_percent_of_their_mean_size": 57.7}, "LC-ωPBE-D3(BJ) against ωB97M-V": {"on_each_member's_sign": {"agree": 14, "disagree": 0, "too_close_to_tell": 1}, "on_each_pair's_order": {"agree": 92, "disagree": 0, "too_close_to_tell": 13}, "mean_difference": -6.24, "mean_absolute_difference_as_percent_of_the_mean_size": 16.3, "mean_absolute_difference_in_changes_between_members_as_percent_of_their_mean_size": 47.6}, "ωB97M-V in C-PCM against ωB97M-V": {"on_each_member's_sign": {"agree": 14, "disagree": 0, "too_close_to_tell": 1}, "on_each_pair's_order": {"agree": 84, "disagree": 1, "too_close_to_tell": 20}, "mean_difference": 4.89, "mean_absolute_difference_as_percent_of_the_mean_size": 6.9, "mean_absolute_difference_in_changes_between_members_as_percent_of_their_mean_size": 15.6}, "CCSD(T) against ωB97M-V": {"on_each_member's_sign": {"agree": 7, "disagree": 0}, "on_each_pair's_order": {"agree": 11, "disagree": 1, "too_close_to_tell": 9}, "mean_difference": -3.36, "mean_absolute_difference_as_percent_of_the_mean_size": 5.9, "mean_absolute_difference_in_changes_between_members_as_percent_of_their_mean_size": 70.2}}}, {"quantity": "the path's highest free energy above the separate reactants at 25 °C, in kJ/mol", "methods_and_checks": ["Each cluster is a free molecule, whose name gives the bond that breaks after a dash, or as atoms 1 and 2 of its SMILES, and one step's rate isn't a film's etch rate. The functionals' values are def2-TZVPD single points by PySCF 2.15.1, in SMD water unless another continuum is named, on B3LYP-D4's structures, which a learned potential proposed, and with B3LYP-D4's vibrations. Any CCSD(T) is Psi4 1.11's DLPNO, with MP2's correction to the basis limit and ωB97M-V's solvation. The separate reactants are the cluster alone, and the etchant with its waters, each at 1 mol/L but for water, which is pure. Every method's barrier is along the path whose top is the lowest found by ωB97M-V, though it may start from a minimum beside that path, and every method's highest free energy is on that same path, which needn't be the lowest by the other methods. These calculations missed their check against measurements. ωB97M-V's barriers are 13 kJ/mol (17%) off on average for molecules in water, and order 49 of 53 clearly different pairs rightly, but its differences are about as far off as the measured ones are large. Against films' etch rates it's 27 kJ/mol (30%) off for Si, Ge and their compounds, and 44 (54%) too low for metals' oxides. It orders only 24 of 35 clear pairs of films rightly, and wrongly makes nitride faster than silica in dilute HF, and Ge slower than Si in H₂O₂.", "A metal starts with at most four neighbours here, fewer than it has in many solids, and so may react far more easily than its film. Its levels include its uptake of water, which is taken to be fast, so they aren't like for like with a nonmetal's. It can take up only the case's own few waters, which it shares with any second metal, so it may still have too few.", {"for": ["OH⁻", "H₃O⁺ (hydrolysis)", "water, helped by NH₃"], "about": "Water's own path also runs in such a bath, so a barrier above water's doesn't mean that this etchant slows the step."}, {"for": ["H₂SO₄", "HCl", "HBr", "H₂O₂ with H₃O⁺, as an oxidant"], "about": "The etchant's parts start together, and the cost of bringing them together from a dilute bath is left out."}, {"for": ["H₂O₂, as an oxidant", "HO₂⁻, as an oxidant", "H₂O₂ with H₃O⁺, as an oxidant"], "about": "In our oxidations by peroxides, ωB97M-V is on average 14 kJ/mol (about 12% of the barrier) above CCSD(T) at 100 highest saddles whose O–O is over 1.7 Å, by up to 49, but on average level with it at 292 shorter ones. So a barrier with a long O–O is probably too high, and its choice between two mechanisms with unlike O–O lengths is unreliable."}, {"for": ["H₂O₂, as an oxidant", "HO₂⁻, as an oxidant", "H₂O₂ with H₃O⁺, as an oxidant", "Cl₂, as an oxidant", "Br₂, as an oxidant"], "about": "The products' complex is the lowest oxidised form that was found, which may lie further steps beyond the last saddle."}], "members": [{"member": "water", "ωB97M-V": 88.5, "PBE0-D3(BJ)": 67.5, "r²SCAN-D4": 62.0, "LC-ωPBE-D3(BJ)": 71.3, "CCSD(T)": 93.3, "ωB97M-V in C-PCM": 81.1}, {"member": "OH⁻", "ωB97M-V": 67.0, "PBE0-D3(BJ)": 72.7, "r²SCAN-D4": 57.5, "LC-ωPBE-D3(BJ)": 75.4, "CCSD(T)": 70.1, "ωB97M-V in C-PCM": 49.3}, {"member": "H₃O⁺ (hydrolysis)", "ωB97M-V": 52.2, "PBE0-D3(BJ)": 40.8, "r²SCAN-D4": 32.6, "LC-ωPBE-D3(BJ)": 39.6, "CCSD(T)": 58.4, "ωB97M-V in C-PCM": 38.5}, {"member": "HF", "ωB97M-V": 49.9, "PBE0-D3(BJ)": 44.6, "r²SCAN-D4": 34.6, "LC-ωPBE-D3(BJ)": 35.5, "CCSD(T)": 57.5, "ωB97M-V in C-PCM": 50.5}, {"member": "HF₂⁻", "ωB97M-V": 54.6, "PBE0-D3(BJ)": 48.3, "r²SCAN-D4": 31.1, "LC-ωPBE-D3(BJ)": 44.7, "ωB97M-V in C-PCM": 42.2}, {"member": "H₂SO₄", "ωB97M-V": -14.5, "PBE0-D3(BJ)": -17.6, "r²SCAN-D4": -24.5, "LC-ωPBE-D3(BJ)": -26.2, "ωB97M-V in C-PCM": -27.3}, {"member": "HCl", "ωB97M-V": 19.7, "PBE0-D3(BJ)": 3.7, "r²SCAN-D4": 4.2, "LC-ωPBE-D3(BJ)": 4.7, "CCSD(T)": 18.8, "ωB97M-V in C-PCM": 5.0}, {"member": "HBr", "ωB97M-V": 22.4, "PBE0-D3(BJ)": 4.7, "r²SCAN-D4": 4.1, "LC-ωPBE-D3(BJ)": 6.4, "CCSD(T)": 21.3, "ωB97M-V in C-PCM": 9.7}, {"member": "water, helped by NH₃", "ωB97M-V": 78.6, "PBE0-D3(BJ)": 63.6, "r²SCAN-D4": 59.2, "LC-ωPBE-D3(BJ)": 60.3, "ωB97M-V in C-PCM": 75.9}, {"member": "acetic acid", "ωB97M-V": 53.8, "PBE0-D3(BJ)": 44.7, "r²SCAN-D4": 27.2, "LC-ωPBE-D3(BJ)": 42.3, "ωB97M-V in C-PCM": 38.2}, {"member": "H₂O₂, as an oxidant", "ωB97M-V": 109.3, "PBE0-D3(BJ)": 87.4, "r²SCAN-D4": 48.0, "LC-ωPBE-D3(BJ)": 127.7, "CCSD(T)": 91.9, "ωB97M-V in C-PCM": 100.5}, {"member": "HO₂⁻, as an oxidant", "ωB97M-V": 92.5, "PBE0-D3(BJ)": 66.4, "r²SCAN-D4": 33.1, "LC-ωPBE-D3(BJ)": 111.7, "ωB97M-V in C-PCM": 73.0}, {"member": "H₂O₂ with H₃O⁺, as an oxidant", "ωB97M-V": 54.8, "PBE0-D3(BJ)": 40.8, "r²SCAN-D4": -3.7, "LC-ωPBE-D3(BJ)": 78.4, "ωB97M-V in C-PCM": 29.9}, {"member": "Cl₂, as an oxidant", "ωB97M-V": -3.3, "PBE0-D3(BJ)": -0.2, "r²SCAN-D4": 1.6, "LC-ωPBE-D3(BJ)": -8.0, "ωB97M-V in C-PCM": -16.5}, {"member": "Br₂, as an oxidant", "ωB97M-V": 10.2, "PBE0-D3(BJ)": 10.7, "r²SCAN-D4": 9.0, "LC-ωPBE-D3(BJ)": 7.3, "ωB97M-V in C-PCM": -4.2}], "agreement": {"margin": 4.0, "all methods": {"on_each_member's_sign": {"agree": 11, "disagree": 1, "too_close_to_tell": 3}, "on_each_pair's_order": {"agree": 70, "disagree": 23, "too_close_to_tell": 12}}, "PBE0-D3(BJ) against ωB97M-V": {"on_each_member's_sign": {"agree": 13, "disagree": 0, "too_close_to_tell": 2}, "on_each_pair's_order": {"agree": 85, "disagree": 5, "too_close_to_tell": 15}, "mean_difference": -10.5, "mean_absolute_difference_as_percent_of_the_mean_size": 22.8, "mean_absolute_difference_in_changes_between_members_as_percent_of_their_mean_size": 26.8}, "r²SCAN-D4 against ωB97M-V": {"on_each_member's_sign": {"agree": 13, "disagree": 0, "too_close_to_tell": 2}, "on_each_pair's_order": {"agree": 75, "disagree": 12, "too_close_to_tell": 18}, "mean_difference": -24.0, "mean_absolute_difference_as_percent_of_the_mean_size": 47.9, "mean_absolute_difference_in_changes_between_members_as_percent_of_their_mean_size": 53.1}, "LC-ωPBE-D3(BJ) against ωB97M-V": {"on_each_member's_sign": {"agree": 14, "disagree": 0, "too_close_to_tell": 1}, "on_each_pair's_order": {"agree": 88, "disagree": 4, "too_close_to_tell": 13}, "mean_difference": -4.31, "mean_absolute_difference_as_percent_of_the_mean_size": 26.4, "mean_absolute_difference_in_changes_between_members_as_percent_of_their_mean_size": 37.5}, "ωB97M-V in C-PCM against ωB97M-V": {"on_each_member's_sign": {"agree": 13, "disagree": 1, "too_close_to_tell": 1}, "on_each_pair's_order": {"agree": 91, "disagree": 2, "too_close_to_tell": 12}, "mean_difference": -12.7, "mean_absolute_difference_as_percent_of_the_mean_size": 24.8, "mean_absolute_difference_in_changes_between_members_as_percent_of_their_mean_size": 16.7}, "CCSD(T) against ωB97M-V": {"on_each_member's_sign": {"agree": 7, "disagree": 0}, "on_each_pair's_order": {"agree": 18, "disagree": 0, "too_close_to_tell": 3}, "mean_difference": 0.329, "mean_absolute_difference_as_percent_of_the_mean_size": 10.0, "mean_absolute_difference_in_changes_between_members_as_percent_of_their_mean_size": 22.8}}}, {"quantity": "the free energy of the whole reaction with the neutral reagent, between separate molecules with no explicit water at 25 °C, in kJ/mol", "methods_and_checks": ["Each cluster is a free molecule, whose name gives the bond that breaks after a dash, or as atoms 1 and 2 of its SMILES, and one step's rate isn't a film's etch rate. The functionals' values are def2-TZVPD single points by PySCF 2.15.1, in SMD water unless another continuum is named, on B3LYP-D4's structures, which a learned potential proposed, and with B3LYP-D4's vibrations. Any CCSD(T) is Psi4 1.11's DLPNO, with MP2's correction to the basis limit and ωB97M-V's solvation. The separate reactants are the cluster alone, and the etchant with its waters, each at 1 mol/L but for water, which is pure.", "Against eight measured equilibria, ωB97M-V's net reactions are 28 kJ/mol (109%) too favourable for the four in which HF replaces a borate's OH, and 6 (47%) off on average for the rest.", {"for": ["HF"], "about": "Against the NBS tables (Wagman et al., J. Phys. Chem. Ref. Data 11, Suppl. 2, 1982), ωB97M-V in SMD hydrates a lone HF 14 kJ/mol (43%) too weakly, and a water 4 kJ/mol (16%) too strongly, which by itself makes the side with HF too high."}], "members": [{"member": "water", "ωB97M-V": 22.1, "PBE0-D3(BJ)": 33.1, "r²SCAN-D4": 24.9, "LC-ωPBE-D3(BJ)": 20.2, "CCSD(T)": 21.9, "ωB97M-V in C-PCM": 24.3}, {"member": "HF", "ωB97M-V": -19.4, "PBE0-D3(BJ)": -7.4, "r²SCAN-D4": -18.3, "LC-ωPBE-D3(BJ)": -23.5, "CCSD(T)": -17.1, "ωB97M-V in C-PCM": -15.3}, {"member": "H₂SO₄", "note": "The form of O=S(=O)(O)[O][In]([OH])([OH])<-[OH2] that is used has O(S) and OH₂(In) in place of the named form's OH(In) and OH(S), since none was found that is clearly lower by ωB97M-V.", "ωB97M-V": -62.7, "PBE0-D3(BJ)": -54.9, "r²SCAN-D4": -59.1, "LC-ωPBE-D3(BJ)": -68.0, "CCSD(T)": -61.0, "ωB97M-V in C-PCM": -38.2}, {"member": "HCl", "ωB97M-V": -66.9, "PBE0-D3(BJ)": -60.0, "r²SCAN-D4": -64.4, "LC-ωPBE-D3(BJ)": -66.9, "CCSD(T)": -66.4, "ωB97M-V in C-PCM": -64.1}, {"member": "HBr", "ωB97M-V": -80.4, "PBE0-D3(BJ)": -75.4, "r²SCAN-D4": -78.4, "LC-ωPBE-D3(BJ)": -80.6, "CCSD(T)": -80.4, "ωB97M-V in C-PCM": -78.9}, {"member": "acetic acid", "ωB97M-V": 0.5, "PBE0-D3(BJ)": 7.4, "r²SCAN-D4": -0.7, "LC-ωPBE-D3(BJ)": -2.8, "CCSD(T)": 1.8, "ωB97M-V in C-PCM": 0.9}, {"member": "H₂O₂, as an oxidant", "ωB97M-V": -296.6, "PBE0-D3(BJ)": -282.3, "r²SCAN-D4": -287.9, "LC-ωPBE-D3(BJ)": -300.1, "CCSD(T)": -305.8, "ωB97M-V in C-PCM": -290.0}, {"member": "Cl₂, as an oxidant", "ωB97M-V": -253.8, "PBE0-D3(BJ)": -245.5, "r²SCAN-D4": -250.7, "LC-ωPBE-D3(BJ)": -257.5, "CCSD(T)": -252.8, "ωB97M-V in C-PCM": -250.0}, {"member": "Br₂, as an oxidant", "ωB97M-V": -196.0, "PBE0-D3(BJ)": -189.8, "r²SCAN-D4": -193.4, "LC-ωPBE-D3(BJ)": -198.9, "CCSD(T)": -193.0, "ωB97M-V in C-PCM": -193.5}], "agreement": {"margin": 4.0, "all methods": {"on_each_member's_sign": {"agree": 8, "disagree": 0, "too_close_to_tell": 1}, "on_each_pair's_order": {"agree": 35, "disagree": 0, "too_close_to_tell": 1}}, "PBE0-D3(BJ) against ωB97M-V": {"on_each_member's_sign": {"agree": 8, "disagree": 0, "too_close_to_tell": 1}, "on_each_pair's_order": {"agree": 36, "disagree": 0}, "mean_difference": 8.71, "mean_absolute_difference_as_percent_of_the_mean_size": 7.9, "mean_absolute_difference_in_changes_between_members_as_percent_of_their_mean_size": 2.7}, "r²SCAN-D4 against ωB97M-V": {"on_each_member's_sign": {"agree": 8, "disagree": 0, "too_close_to_tell": 1}, "on_each_pair's_order": {"agree": 36, "disagree": 0}, "mean_difference": 2.8, "mean_absolute_difference_as_percent_of_the_mean_size": 2.8, "mean_absolute_difference_in_changes_between_members_as_percent_of_their_mean_size": 2.1}, "LC-ωPBE-D3(BJ) against ωB97M-V": {"on_each_member's_sign": {"agree": 8, "disagree": 0, "too_close_to_tell": 1}, "on_each_pair's_order": {"agree": 35, "disagree": 0, "too_close_to_tell": 1}, "mean_difference": -2.77, "mean_absolute_difference_as_percent_of_the_mean_size": 2.5, "mean_absolute_difference_in_changes_between_members_as_percent_of_their_mean_size": 1.5}, "CCSD(T) against ωB97M-V": {"on_each_member's_sign": {"agree": 8, "disagree": 0, "too_close_to_tell": 1}, "on_each_pair's_order": {"agree": 36, "disagree": 0}, "mean_difference": 0.0444, "mean_absolute_difference_as_percent_of_the_mean_size": 1.9, "mean_absolute_difference_in_changes_between_members_as_percent_of_their_mean_size": 2.5}, "ωB97M-V in C-PCM against ωB97M-V": {"on_each_member's_sign": {"agree": 8, "disagree": 0, "too_close_to_tell": 1}, "on_each_pair's_order": {"agree": 36, "disagree": 0}, "mean_difference": 5.38, "mean_absolute_difference_as_percent_of_the_mean_size": 4.8, "mean_absolute_difference_in_changes_between_members_as_percent_of_their_mean_size": 4.8}}}]}